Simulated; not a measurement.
{"molecule": "C2H4", "what": "The cross section and rate for the ionisation of ethylene by electrons, with its polarisability, in the gas", "formula": "C2H4", "smiles": "C=C", "about": "Each species is calculated as one molecule in vacuum, in its lowest form found. Molecules are chosen to fill series, and some have never been made.", "series": ["The ions of fluoroethylenes, in the gas", "The ions of chloroethylenes, in the gas", "The ions of unsaturated hydrocarbons, in the gas", "The ions of the hydrides E2H4 of groups 14 and 15, in the gas"], "method": {"structure": "The lowest form found of the neutral, a singlet, from starts that the learned potential OrbMol-v2 proposed. It was relaxed in ωB97X-D3(BJ), in PySCF.", "cross_section": "The binary-encounter-Bethe (BEB) model of Kim and Rudd (Phys. Rev. A 50, 3954), a formula with no fitted constant, on the binding and kinetic energies of Hartree–Fock orbitals from PySCF 2.15.1. Those are in def2-TZVP. The level with the largest share (100%) of the orbital that ωB97X-D3(BJ)'s ion lacks is moved to ωB97M-V's vertical ionisation energy, as is any that lies above that, and the others keep Hartree–Fock's energies, which are often too deep. The rates depend strongly on those levels, so they're rougher than the peak. It's the total over all the ions that a collision gives, but leaves out excitation followed by autoionisation. Orbitals of like energies are listed together.", "on_G₀W₀'s_levels": "The same sum, on ωB97X-D3(BJ)'s orbitals in that basis, with their binding energies from PySCF's G₀W₀ (density-fitted, by analytic continuation), and with no level moved. Each estimates a band of the photoelectron spectrum, without spin–orbit coupling, though beyond about 20 eV a real band often breaks up into satellites. Levels that DFT puts deeper than 40 eV only keep DFT's energies, and are marked so. A level's make-up is Löwdin's, in the free atoms' orbitals.", "dipole_and_polarisability": "ωB97M-V without its VV10 term, in PySCF, with all electrons in x2c-TZVPPall and diffuse functions. The polarisability is the electronic part alone, from the dipole in small static fields."}, "checks_against_measurements": ["On 13 measured peak cross sections of main-group molecules (etchants, CO2 and halides of Si, Ga, Ge and Sn), BEB on Hartree–Fock's levels is off by a mean of 1.54 Å² (20.6%), and it misses the limits that were set beforehand (20% in values, 50% in their differences, and 85% of those with the right sign). Its mean signed error is -9.8%, and its largest is 3.71 Å². Its differences between related molecules are 38% off, and 10 of the 11 that are clearly not zero have the right sign. On those 13, BEB on G₀W₀'s levels is off by 22.7%, and misses the limits too. On 7 more (alcohols, oxides of nitrogen and C2H2), which are too few to judge, the two are off by 12.5% and 20.6%, or 16.1% and 19.5% with a rough value for SiMe4.", "The rates, and the cross sections away from the peak, aren't checked.", "On 240 measured photoelectron bands up to 20 eV, of 50 small closed-shell molecules with no metal (matched in order), G₀W₀ is off by a mean of 0.24 eV (1.6%) and at most 1.0 eV, which passes the limit of 3% that was set beforehand. On 58 measured first bands of closed shells, many with heavy atoms, G₀W₀ is off by a mean of 0.15 eV (1.3%) and at most 0.5 eV, which passes the limit of 3% that was set beforehand. Radicals' aren't checked.", "On 16 measured polarisabilities (of hydrides, halides, three metallocenes and OsO4), ωB97M-V is off by a mean of 0.31 Å³ (3.6%), which passes the limit of 6% that was set beforehand, as do its trends. Its mean signed error is -2.2%, and its largest is 0.93 Å³. Its differences between related molecules are 11% off, and 23 of the 23 that are clearly not zero have the right sign."], "vertical_ionisation_energy_eV": {"ωB97M-V": 10.53, "PBE0-D3(BJ)": 10.51, "r²SCAN-D4": 10.5, "B2GP-PLYP-D3(BJ)": 10.54, "CCSD(T)": 10.75}, "Hartree–Fock_orbitals_[binding_eV,kinetic_eV,electrons]": [[10.3, 26.1, 2, "moved to the ionisation energy"], [13.7, 28.4, 2], [16.0, 34.8, 2], [17.5, 25.2, 2], [21.5, 33.5, 2], [28.2, 40.9, 2], [305.5, 435.9, 4]], "BEB_cross_section_Å²": {"12 eV": 0.195, "15 eV": 0.661, "20 eV": 1.71, "30 eV": 3.4, "50 eV": 4.83, "70 eV": 5.13, "100 eV": 4.99, "200 eV": 3.93, "500 eV": 2.29, "1000 eV": 1.39}, "its_peak": {"eV": 74, "Å²": 5.14}, "BEB_rate_coefficient_for_Maxwellian_electrons_m³_per_s": {"kT = 2 eV": {"value": 1e-16, "with_the_methods'_highest_and_lowest_ionisation_energies": [9.3e-17, 1.1e-16]}, "kT = 3 eV": {"value": 9.1e-16, "with_the_methods'_highest_and_lowest_ionisation_energies": [8.4e-16, 9.2e-16]}, "kT = 5 eV": {"value": 6.2e-15, "with_the_methods'_highest_and_lowest_ionisation_energies": [5.9e-15, 6.3e-15]}, "kT = 10 eV": {"value": 3.4e-14, "with_the_methods'_highest_and_lowest_ionisation_energies": [3.3e-14, 3.4e-14]}}, "on_G₀W₀'s_levels": {"G₀W₀_levels_[binding_eV,kinetic_eV,electrons,make-up]": [[10.6, 28.0, 2, "97% C 2p"], [13.2, 28.8, 2, "49% C 2p, 49% H 1s"], [15.0, 35.5, 2, "70% C 2p, 26% H 1s"], [16.5, 25.7, 2, "65% C 2p, 29% H 1s"], [19.7, 34.4, 2, "36% H 1s, 33% C 2s"], [24.7, 41.5, 2, "66% C 2s, 22% H 1s"], [279.5, 435.4, 4, "99% C 1s", "DFT's"]], "BEB_cross_section_Å²": {"12 eV": 0.173, "15 eV": 0.668, "20 eV": 1.86, "30 eV": 3.72, "50 eV": 5.21, "70 eV": 5.5, "100 eV": 5.33, "200 eV": 4.19, "500 eV": 2.43, "1000 eV": 1.47}, "its_peak": {"eV": 72, "Å²": 5.51}, "BEB_rate_coefficient_for_Maxwellian_electrons_m³_per_s": {"kT = 2 eV": 1e-16, "kT = 3 eV": 9.4e-16, "kT = 5 eV": 6.7e-15, "kT = 10 eV": 3.7e-14}, "agreement": "Its first level, at 10.61 eV, is 1% above ωB97M-V's vertical ionisation energy. Its peak is 7% above that on Hartree–Fock's levels, and its rate at kT = 3 eV is 4% above theirs."}, "in_ωB97M-V": {"dipole_moment_D": 0.0, "mean_polarisability_Å³": 4.15}, "atoms_in_ωB97X-D3(BJ)_Å": "C 0.000 0.000 0.000; C -1.307 -0.084 -0.196; H 0.506 0.959 0.058; H 0.617 -0.886 0.111; H -1.924 0.802 -0.308; H -1.813 -1.043 -0.252", "run_times": ["ωB97X-D3(BJ) relaxations of a neutral species, with its vibrations, and its single points in four functionals and with spin–orbit coupling, and its ions at that structure, its Hartree–Fock orbitals and its dipole in small fields, in PySCF (6 atoms): 58 s on 4 vCPUs (AMD EPYC).", "ωB97X-D3(BJ) single points of a neutral and its cation, with the neutral's Hartree–Fock orbitals and G0W0 levels, in PySCF (6 atoms): 9 s on 4 vCPUs (AMD EPYC)."]}